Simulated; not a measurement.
{"formula": "Cu4CrS4", "space_group": "I-42m", "property": "Bader charges", "method": {"name": "r²SCAN, with Bader's analysis of the density", "program": "our DFT code", "known_error": "In our tests on over 100 crystals, our DFT code's and VASP's mean charges of an element differed by 0.01 e in the median, and by about 0.3 e at most, in perchlorates, where our DFT code's match a calculation with all the electrons."}, "notes": ["Sites are numbered by element in the order of the structure's list, and are given only where an element's atoms differ by 0.05 e or more.", "A Bader charge is not an oxidation state: in a salt it's usually smaller, and in an alloy it also counts how the atoms share the space.", "Our own script averages the atoms' charges, and gives any maximum of the density on a bond between two like atoms of a non-metal or metalloid to those atoms.", "Electrons between the atoms, as in an electride, count as an atom's unless the density has a maximum there.", "The remaining notes are on the crystal's structure and ground state.", "r²SCAN can give a metal moments that are too large, or that the real one lacks, and can choose the wrong order."], "values": {"mean_charges_e": {"Cu": 0.56, "Cr": 1.21, "S": -0.87}, "charges_of_unlike_sites_e": {"Cu1": 0.53, "Cu2": 0.6}, "mean_basin_volumes_Å3": {"Cu": 13.2, "Cr": 9.9, "S": 22.2}}, "structure": {"cell": {"a": 5.398, "c": 10.4}, "sites": [["Cu", "4c", 0, 0.5, 0], ["Cu", "4e", 0, 0, 0.2633], ["Cr", "2a", 0, 0, 0], ["S", "8i", 0.2391, 0.2391, 0.1254]], "relaxed_in": "r²SCAN", "starting_structure": "a calculated one from the Alexandria database"}, "ground_state": {"method": "r²SCAN", "program": "our DFT code", "energy_above_hull_meV_per_atom": 73, "magnetic_order": "ferromagnetic"}, "run_times": {"this_property": ["Our DFT code, r²SCAN single point with Bader charges (9 atoms, 1,024 k-points, spin-polarised): 38 s on 16 vCPUs (AMD EPYC)."]}}